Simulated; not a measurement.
{"formula": "BaGe2F6", "space_group": "C2/c", "property": "orbital make-up of the electronic states", "method": {"name": "r²SCAN, with Löwdin's projections of the states", "program": "our DFT code", "known_error": "In our tests on 61 crystals, our DFT code and VASP agreed within 0.05 eV on a centre and 1 point on a share nine times in ten, but another choice of orbitals often changes a share by 10 to 60% of itself, and typically moves a centre by 0.1 eV, or by 0.3 for an early metal's d and 0.7 for a metal's p."}, "notes": ["Our DFT code projects the states on free atoms' orbitals, made orthogonal by Löwdin's method, and our own script averages over energy, so counts and shares are approximate.", "A shell's centre is the mean energy of the middle 80% of its filled states, over all its element's atoms, and its marks are the means around their 10% and 90% points. Its count includes its share of the bonds, so a formally empty shell has one too.", "What a shell has below the lowest energy that is counted, as in the 2s bands of N, O and F, is left out, so its count can be short.", "Energies are from the valence-band top, and states are counted down to −12 eV, or −17 for Ba 5p and Ge 4s. A shell may have gaps between its marks, so its centre is a mean and needn't be a level. Weight in a distant band can pull a mark far out, and the centre too.", "The shares of the highest filled and the lowest empty state are means over any states that are degenerate with them. Those within 0.3 eV can differ, since a flatter band nearby can outweigh that state.", "The rest of the states lies in shells that aren't named, such as most elements' outer s, or in no orbital, as between the atoms. Most metals' empty p shells aren't projected on, so their neighbours' counts and shares take in part of that weight.", "The empty d shell of Ba is projected on for the shares, and not for the counts.", "The d shell of Ba is wide enough to take in part of the neighbours' states, so its weight in the filled states can be too high.", "These states are calculated without spin–orbit coupling, which would split Ba 5p.", "The remaining notes are on the crystal's structure and ground state.", "The gap of a halide in r²SCAN is typically 25 to 35% too narrow, by our tests."], "structure": {"cell": {"a": 11.39, "b": 9.352, "c": 7.4, "beta": 130.69}, "sites": [["Ba", "4e", 0, 0.1603, 0.25], ["Ge", "8f", 0.1733, 0.4115, 0.8318], ["F", "8f", 0.1209, 0.0748, 0.0394], ["F", "8f", 0.1893, 0.3947, 0.4345], ["F", "8f", 0.2439, 0.3528, 0.1241]], "relaxed_in": "r²SCAN", "starting_structure": "a calculated one from the Alexandria database"}, "values": {"filled_shells": {"Ba 5p": {"electrons_per_atom": 6.0, "centre_eV": -11.15, "lower_mark_eV": -11.2, "upper_mark_eV": -10.3}, "Ge 4s": {"electrons_per_atom": 1.6, "centre_eV": -3.95, "lower_mark_eV": -8.0, "upper_mark_eV": -0.2}, "Ge 4p": {"electrons_per_atom": 1.1, "centre_eV": -3.31, "lower_mark_eV": -5.4, "upper_mark_eV": -0.2}, "F 2p": {"electrons_per_atom": 5.6, "centre_eV": -3.99, "lower_mark_eV": -6.1, "upper_mark_eV": -2.6}}, "shares_within_0.3_eV_of_the_valence_band_top_percent": {"Ge 4s": 44, "F 2p": 30, "Ge 4p": 21, "Ba 5d": 2, "the rest": 2}, "shares_within_0.3_eV_of_the_conduction_band_bottom_percent": {"Ge 4p": 68, "F 2p": 10, "Ba 5d": 7, "Ge 4s": 2, "the rest": 13}, "shares_of_the_highest_filled_state_percent": {"Ge 4s": 45, "F 2p": 29, "Ge 4p": 21, "Ba 5d": 4, "the rest": 1}, "shares_of_the_lowest_empty_state_percent": {"Ge 4p": 62, "Ba 5d": 13, "F 2p": 11, "Ge 4s": 1, "the rest": 13}}, "ground_state": {"method": "r²SCAN", "program": "our DFT code", "energy_above_hull_meV_per_atom": 103, "magnetic_order": "none"}, "notes_on_the_results": {"notes": ["The highest energy at which Ba 5p holds most of the states is −11.00 eV, and the next band begins 2.85 eV above that.", "The remaining notes are on the crystal's structure and ground state.", "Another structure of this formula, one from Alexandria in space group C2/c too but with its atoms arranged differently, lies 42 meV per atom below the crystal."]}, "run_times": {"this_property": ["Our DFT code, r²SCAN single point with density of states, 2 runs (18 atoms, 5×5×5 k-mesh, 10×10×10 k-mesh for the density of states): 47 to 63 s each on 16 vCPUs (AMD EPYC).", "Of these, the runs added for the analysis of the shells (methods run: r²SCAN) used 17 vCPU-minutes.", "Of these, the runs added for the analysis of the band edges (methods run: r²SCAN) used 13 vCPU-minutes.", "A calculation may also rest on runs that weren't added for it."]}}